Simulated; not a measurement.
{"formula": "Ni6IrPt", "space_group": "P4/mmm", "property": "magnetic ground state among collinear orders", "method": {"name": "r²SCAN", "program": "dft", "known_error": "On metals of V to Ni other than oxides and halides in our tests, it told rightly whether a magnet has a net moment or is an antiferromagnet in 82 of 96, made strong magnets' net moments 14% too large on average, and gave moments to 13 of 22 that have no magnetic order. Its competing phases and elements may have used any of our builds. Put on one zero, their energies agreed within 0.13 meV per atom in nine of ten, but about one magnetic run in fifty ended in another state."}, "notes": ["The moments are spins alone, and a site's is that within a sphere whose radius is about 0.4 of its atom's shortest bond.", "A label such as Ni1 counts that element's sites, in the structure's order.", "The values with spin–orbit coupling rest on a further run, with no atom moved and the spins started along c. All the others leave it out.", "Moments that are too large can reverse the polarisation's sign, as they do in iron.", "In our tests r²SCAN made most magnetic metals' net moments too large, a few by over half. A weak moment can be several times too large, and even a large one may not be real.", "The magnetic orders were compared without spin–orbit coupling, which is strong on Ir, and can change which is lowest."], "caution": "Some of these results are doubtful; see the notes after them.", "values": {"magnetic_order": "ferromagnetic", "kind_of_order_is_decided_in_this_method": true, "net_moment_μB_per_formula_unit": 6.24, "magnetisation_T": 0.77, "site_moments_μB": {"Ni1": 0.91, "Ni2": 0.92, "Ni3": 0.92, "Ir": 0.81, "Pt": 0.31}, "spin_polarisation_at_fermi_level_percent": -68, "with_spin_orbit": {"sizes_of_spin_moments_μB": {"Ni": 0.92, "Ir": 0.8, "Pt": 0.3}, "net_spin_moment_μB_per_formula_unit": 6.25}, "without_it_on_the_same_k_points": {"sizes_of_spin_moments_μB": {"Ni": 0.95, "Ir": 0.85, "Pt": 0.3}, "net_spin_moment_μB_per_formula_unit": 6.47}, "list_of_orders": [{"order": "parallel spins", "energy_meV_per_magnetic_atom": 0}, {"order": "no moments", "energy_meV_per_magnetic_atom": 60}]}, "structure": {"cell": {"a": 3.611, "c": 7.222}, "sites": [["Ni", "1a", 0, 0, 0], ["Ni", "1b", 0, 0, 0.5], ["Ni", "4i", 0, 0.5, 0.2465], ["Ir", "1c", 0.5, 0.5, 0], ["Pt", "1d", 0.5, 0.5, 0.5]], "relaxed_in": "r²SCAN", "starting_structure": "a calculated one from the Alexandria database"}, "ground_state": {"method": "r²SCAN", "program": "dft", "energy_above_hull_meV_per_atom": 21}, "notes_on_the_results": {"notes": ["By their coarse meshes of k-points, the list's energies can be several meV off.", "The polarisation is averaged over about 0.1 eV, and is negative since it favours the minority spin.", "This is the lowest state found from 12 collinear starts. The list's distances and energies, per Ni or Ir atom, are from rougher runs with fewer k-points, on the structure relaxed from parallel spins. With the two compared states relaxed and with the full k-points, the best other state lies 59 meV per Ni or Ir atom higher."]}}